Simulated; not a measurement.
{"formula": "La2RhAl", "space_group": "Amm2", "property": "relaxed structure and formation energy", "method": {"name": "r²SCAN", "program": "dft", "known_error": "On alloys and other crystals with few anions or none in our tests, it missed measured formation enthalpies by 0.05 eV per atom and volumes by 1.5% on average. Its competing phases and elements may have used any of our builds. Put on one zero, their energies agreed within 0.13 meV per atom in nine of ten, but about one magnetic run in fifty ended in another state."}, "notes": ["A learned potential took the relaxation's first steps, and DFT finished it. No distortion of lower symmetry was looked for, except any that an order of spins or orbitals brings, so the crystal may be unstable against one.", "The hull is built from a list of measured and predicted phases of these elements, in the same method. Most of those were relaxed by a learned potential and then loosely by DFT, which in a few left the potential's cell as it was.", "In our tests the cohesive energies of 22 transition metals missed by 0.4 eV per atom on average, and a compound carries its elements' errors in proportion.", "The states at the Fermi level are averaged over about 0.1 eV.", "A label such as La1 counts that element's sites, in the structure's order.", "The formation energy is relative to double hcp La, fcc Rh and fcc Al.", "Our list of phases has no other structure of this formula, so none was compared."], "structure": {"cell": {"a": 3.974, "b": 4.861, "c": 10.838}, "sites": [["La", "2a", 0, 0, 0], ["La", "2b", 0.5, 0, 0.2979], ["Rh", "2a", 0, 0, 0.751], ["Al", "2b", 0.5, 0, 0.6035]], "relaxed_in": "r²SCAN", "before_relaxation": {"source": "a calculated one from the Alexandria database", "space_group": "Amm2", "cell": {"a": 3.922, "b": 4.747, "c": 11.201}, "sites": [["La", "2a", 0, 0, 0], ["La", "2b", 0.5, 0, 0.2936], ["Rh", "2a", 0, 0, 0.7461], ["Al", "2b", 0.5, 0, 0.5974]]}}, "values": {"formation_energy_eV_per_atom": -0.591, "energy_above_hull_meV_per_atom": 84, "cohesive_energy_eV_per_atom": 4.81, "band_gap_eV": 0.0, "states_at_fermi_level_per_eV_per_atom": 0.8, "unenhanced_sommerfeld_coefficient_mJ_per_K2_per_mol_of_atoms": 1.89, "density_g_per_cm3": 6.47, "volume_Å3_per_atom": 26.17, "magnetic_order": "none", "dimensions_of_bonding": 3, "is_polar": true, "nearest_neighbours_Å": {"Rh–Al": 2.55, "La–Rh": 2.7}, "neighbours": {"La1": "1 Rh at 2.70 Å, 4 Al at 3.33 Å and 8 La (2 at 3.79, 4 at 3.83 and 2 at 3.97 Å) [2 more Rh at 3.65 Å]", "La2": "4 Rh at 3.18 Å, 3 Al (2 at 3.22 and 1 at 3.31 Å) and 8 La (2 at 3.79, 4 at 3.83 and 2 at 3.97 Å)", "Rh": "2 Al at 2.55 Å and 5 La (1 at 2.70 and 4 at 3.18 Å)", "Al": "2 Rh at 2.55 Å (102° apart) and 7 La (2 at 3.22, 1 at 3.31 and 4 at 3.33 Å)"}, "shortest_distances_of_other_pairs_Å": {"Rh–Rh": 3.97, "Al–Al": 3.97}, "lowest_mixture_of_other_formulas": [{"formula": "La5Rh3Al2", "space_group": "I2_13", "share_of_atoms": 0.833, "formation_energy_eV_per_atom": -0.717, "structure_is_by_analogy": true}, {"formula": "LaAl", "space_group": "Cmcm", "share_of_atoms": 0.167, "formation_energy_eV_per_atom": -0.466, "structure_is_from": "the Materials Project"}], "energy_above_that_mixture_meV_per_atom": 84}, "notes_on_the_results": {"notes": ["No lower state came from starting with parallel or opposed spins."]}, "run_times": {"relaxation_and_ground_state": ["The learned potential PET-MAD, first guess at the structure, which DFT may not use (4 atoms): 16 s on 4 vCPUs (AMD EPYC).", "r²SCAN single point, 15 runs: from 5 s (4 atoms, 336 k-points, light settings) to 99 s (8 atoms, 168 k-points, spin-polarised, light settings) on 4 vCPUs, summing to 6.8 min.", "r²SCAN single point, 2 runs (8 atoms, spin-polarised, light settings): 10 s (180 k-points) and 21 s (192 k-points) on 16 vCPUs.", "r²SCAN relaxation, 2 runs (4 atoms, 384 k-points): 21 s (2 steps) and 43 s (12 steps) on 4 vCPUs (Intel Xeon).", "r²SCAN relaxation (4 atoms, 1,944 k-points, 7 steps): 17 s on 16 vCPUs (AMD EPYC).", "r²SCAN single point with band energies (4 atoms, 400 k-points, bands at 316 k-points): 12 s on 4 vCPUs (AMD EPYC).", "Together these used 46 vCPU-minutes."]}}